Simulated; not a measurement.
{"series": "A free film of tetragonal (P4₂/nmc) HfO2 with (110) faces, 6 layers of cations thick, bare", "what_changes": "the strain", "about": "These values are gathered from the members' own records, and the series may have further members that aren't given here. A pair of members is compared in the methods that have both. The methods disagree on it if two put it in opposite orders, each by more than any stated margin, and it's otherwise too close to tell if one is within that margin. Signs are counted likewise. A percentage is null where the mean size is within the margin. Agreement between methods doesn't show that they're right.", "quantities": [{"quantity": "the mean surface energy of its two faces, in J/m²", "methods_and_checks": ["Single points, in VASP unless another code is named, on r²SCAN+rVV10 structures that the learned potential PET-MAD searched, at 0 K with static nuclei. One-shot HSE06 is HSE06's energy and levels on r²SCAN+rVV10's orbitals, without self-consistency. r²SCAN+rVV10's bare surface energies, as means over Wulff shapes, against 17 measured on oxides, nearly all by calorimetry on powders: 28% off on average (our mark is 25%), and 7 are too large in size; the changes between them are 79% off (mark 50%), and 37 of 49 go the right way. This missed our marks. The measurements disagree too: monoclinic ZrO2 has 3.45 J/m² by its heat of solution (Radha et al., 2009), and 1.93 by that of adsorbing water (Drazin and Castro, 2015). r²SCAN+rVV10's shifts of the outer atoms, against 18 from diffraction on TiO2, Al2O3, MgO and ZnO: 64% off on average (our mark is 40%), and 12 are too large in size; 16 of 18 have the right sign. This missed our marks. A search with twice the effort, from another seed, found a lower form, by over 0.02 J/m², in 0 of 40 bare films that keep their phase. The largest gain was 0.00 J/m², or 0% of their mean surface energy. The records give the forms so found, but a film with no such start may have missed as much."], "members": [{"member": "at -3% biaxial strain", "note": "A film that we count as having left this phase is 0.65 J/m² lower in r²SCAN+rVV10. Any faces with which it leaves its phase are passed over, so its faces needn't be those that it has at other thicknesses.", "r²SCAN+rVV10": 2.059, "r²SCAN": 1.748, "PBEsol": 1.698, "LDA": 2.067, "one-shot HSE06": 1.615, "HSE06": 1.61}, {"member": "at -1.5% biaxial strain", "note": "A film that we count as having left this phase is 0.63 J/m² lower in r²SCAN+rVV10. Any faces with which it leaves its phase are passed over, so its faces needn't be those that it has at other thicknesses.", "r²SCAN+rVV10": 2.182, "r²SCAN": 1.884, "PBEsol": 1.819, "LDA": 2.167, "one-shot HSE06": 1.748, "HSE06": 1.744}, {"member": "at its crystal's own lattice", "note": "It keeps its phase only while its symmetry is held.", "r²SCAN+rVV10": 2.286, "r²SCAN": 2.0, "PBEsol": 1.924, "LDA": 2.254, "one-shot HSE06": 1.866, "HSE06": 1.862}, {"member": "at +1.5% biaxial strain", "note": "It keeps its phase only while its symmetry is held.", "r²SCAN+rVV10": 2.379, "r²SCAN": 2.105, "PBEsol": 2.018, "LDA": 2.331, "one-shot HSE06": 1.973, "HSE06": 1.97}, {"member": "at +3% biaxial strain", "note": "It keeps its phase only while its symmetry is held.", "r²SCAN+rVV10": 2.465, "r²SCAN": 2.202, "PBEsol": 2.105, "LDA": 2.405, "one-shot HSE06": 2.076, "HSE06": 2.073}, {"member": "with its lattice free", "note": "It isn't the lowest form, as even at the crystal's own lattice a film that we count as having left this phase lies 0.61 J/m² lower in r²SCAN+rVV10.", "r²SCAN+rVV10": 2.189, "r²SCAN": 1.933, "PBEsol": 1.83, "LDA": 2.067, "one-shot HSE06": 1.779, "HSE06": 1.774}], "agreement": {"margin": 0.02, "all methods": {"on_each_member's_sign": {"agree": 6, "disagree": 0}, "on_each_pair's_order": {"agree": 13, "disagree": 1, "too_close_to_tell": 1}}, "r²SCAN against r²SCAN+rVV10": {"on_each_member's_sign": {"agree": 6, "disagree": 0}, "on_each_pair's_order": {"agree": 14, "disagree": 0, "too_close_to_tell": 1}, "mean_difference": -0.281, "mean_absolute_difference_as_percent_of_the_mean_size": 12.4, "mean_absolute_difference_in_changes_between_members_as_percent_of_their_mean_size": 14.4}, "PBEsol against r²SCAN+rVV10": {"on_each_member's_sign": {"agree": 6, "disagree": 0}, "on_each_pair's_order": {"agree": 14, "disagree": 0, "too_close_to_tell": 1}, "mean_difference": -0.361, "mean_absolute_difference_as_percent_of_the_mean_size": 16.0, "mean_absolute_difference_in_changes_between_members_as_percent_of_their_mean_size": 1.0}, "LDA against r²SCAN+rVV10": {"on_each_member's_sign": {"agree": 6, "disagree": 0}, "on_each_pair's_order": {"agree": 13, "disagree": 0, "too_close_to_tell": 2}, "mean_difference": -0.0448, "mean_absolute_difference_as_percent_of_the_mean_size": 2.1, "mean_absolute_difference_in_changes_between_members_as_percent_of_their_mean_size": 29.5}, "one-shot HSE06 against r²SCAN+rVV10": {"on_each_member's_sign": {"agree": 6, "disagree": 0}, "on_each_pair's_order": {"agree": 14, "disagree": 0, "too_close_to_tell": 1}, "mean_difference": -0.417, "mean_absolute_difference_as_percent_of_the_mean_size": 18.5, "mean_absolute_difference_in_changes_between_members_as_percent_of_their_mean_size": 13.6}, "HSE06 against r²SCAN+rVV10": {"on_each_member's_sign": {"agree": 6, "disagree": 0}, "on_each_pair's_order": {"agree": 14, "disagree": 0, "too_close_to_tell": 1}, "mean_difference": -0.421, "mean_absolute_difference_as_percent_of_the_mean_size": 18.6, "mean_absolute_difference_in_changes_between_members_as_percent_of_their_mean_size": 14.0}}}, {"quantity": "the film's energy over the compound's usual crystal, in meV per cation", "methods_and_checks": ["Single points, in VASP unless another code is named, on r²SCAN+rVV10 structures that the learned potential PET-MAD searched, at 0 K with static nuclei. One-shot HSE06 is HSE06's energy and levels on r²SCAN+rVV10's orbitals, without self-consistency. r²SCAN+rVV10's bare surface energies, as means over Wulff shapes, against 17 measured on oxides, nearly all by calorimetry on powders: 28% off on average (our mark is 25%), and 7 are too large in size; the changes between them are 79% off (mark 50%), and 37 of 49 go the right way. This missed our marks. The measurements disagree too: monoclinic ZrO2 has 3.45 J/m² by its heat of solution (Radha et al., 2009), and 1.93 by that of adsorbing water (Drazin and Castro, 2015). r²SCAN+rVV10's shifts of the outer atoms, against 18 from diffraction on TiO2, Al2O3, MgO and ZnO: 64% off on average (our mark is 40%), and 12 are too large in size; 16 of 18 have the right sign. This missed our marks. A search with twice the effort, from another seed, found a lower form, by over 0.02 J/m², in 0 of 40 bare films that keep their phase. The largest gain was 0.00 J/m², or 0% of their mean surface energy. The records give the forms so found, but a film with no such start may have missed as much."], "members": [{"member": "at -3% biaxial strain", "note": "A film that we count as having left this phase is 0.65 J/m² lower in r²SCAN+rVV10. Any faces with which it leaves its phase are passed over, so its faces needn't be those that it has at other thicknesses.", "r²SCAN+rVV10": 749.2, "r²SCAN": 707.5, "PBEsol": 657.4, "LDA": 676.7, "one-shot HSE06": 668.0, "HSE06": 665.4}, {"member": "at -1.5% biaxial strain", "note": "A film that we count as having left this phase is 0.63 J/m² lower in r²SCAN+rVV10. Any faces with which it leaves its phase are passed over, so its faces needn't be those that it has at other thicknesses.", "r²SCAN+rVV10": 723.2, "r²SCAN": 673.5, "PBEsol": 633.0, "LDA": 677.5, "one-shot HSE06": 639.8, "HSE06": 637.7}, {"member": "at its crystal's own lattice", "note": "It keeps its phase only while its symmetry is held.", "r²SCAN+rVV10": 746.0, "r²SCAN": 688.5, "PBEsol": 655.2, "LDA": 724.1, "one-shot HSE06": 660.2, "HSE06": 658.4}, {"member": "at +1.5% biaxial strain", "note": "It keeps its phase only while its symmetry is held.", "r²SCAN+rVV10": 811.2, "r²SCAN": 746.0, "PBEsol": 717.4, "LDA": 809.9, "one-shot HSE06": 722.2, "HSE06": 720.7}, {"member": "at +3% biaxial strain", "note": "It keeps its phase only while its symmetry is held.", "r²SCAN+rVV10": 912.0, "r²SCAN": 839.4, "PBEsol": 813.5, "LDA": 929.1, "one-shot HSE06": 819.8, "HSE06": 818.5}, {"member": "with its lattice free", "note": "It isn't the lowest form, as even at the crystal's own lattice a film that we count as having left this phase lies 0.61 J/m² lower in r²SCAN+rVV10.", "r²SCAN+rVV10": 719.8, "r²SCAN": 670.5, "PBEsol": 629.7, "LDA": 673.6, "one-shot HSE06": 636.7, "HSE06": 634.6}], "agreement": {"margin": 3.0, "all methods": {"on_each_member's_sign": {"agree": 6, "disagree": 0}, "on_each_pair's_order": {"agree": 12, "disagree": 1, "too_close_to_tell": 2}}, "r²SCAN against r²SCAN+rVV10": {"on_each_member's_sign": {"agree": 6, "disagree": 0}, "on_each_pair's_order": {"agree": 14, "disagree": 0, "too_close_to_tell": 1}, "mean_difference": -56.0, "mean_absolute_difference_as_percent_of_the_mean_size": 7.2, "mean_absolute_difference_in_changes_between_members_as_percent_of_their_mean_size": 17.1}, "PBEsol against r²SCAN+rVV10": {"on_each_member's_sign": {"agree": 6, "disagree": 0}, "on_each_pair's_order": {"agree": 14, "disagree": 0, "too_close_to_tell": 1}, "mean_difference": -92.5, "mean_absolute_difference_as_percent_of_the_mean_size": 11.9, "mean_absolute_difference_in_changes_between_members_as_percent_of_their_mean_size": 4.4}, "LDA against r²SCAN+rVV10": {"on_each_member's_sign": {"agree": 6, "disagree": 0}, "on_each_pair's_order": {"agree": 13, "disagree": 1, "too_close_to_tell": 1}, "mean_difference": -28.4, "mean_absolute_difference_as_percent_of_the_mean_size": 4.4, "mean_absolute_difference_in_changes_between_members_as_percent_of_their_mean_size": 49.4}, "one-shot HSE06 against r²SCAN+rVV10": {"on_each_member's_sign": {"agree": 6, "disagree": 0}, "on_each_pair's_order": {"agree": 15, "disagree": 0}, "mean_difference": -85.8, "mean_absolute_difference_as_percent_of_the_mean_size": 11.0, "mean_absolute_difference_in_changes_between_members_as_percent_of_their_mean_size": 6.1}, "HSE06 against r²SCAN+rVV10": {"on_each_member's_sign": {"agree": 6, "disagree": 0}, "on_each_pair's_order": {"agree": 15, "disagree": 0}, "mean_difference": -87.7, "mean_absolute_difference_as_percent_of_the_mean_size": 11.3, "mean_absolute_difference_in_changes_between_members_as_percent_of_their_mean_size": 5.4}}}, {"quantity": "the film's gap, in eV", "methods_and_checks": ["Single points, in VASP unless another code is named, on r²SCAN+rVV10 structures that the learned potential PET-MAD searched, at 0 K with static nuclei. One-shot HSE06 is HSE06's energy and levels on r²SCAN+rVV10's orbitals, without self-consistency. The crystals' ionisation energies in HSE06, one-shot or self-consistent, against 9 from photoemission on oxides and GaN: 7% off on average (our mark is 10%), and 3 are too large in size; the changes between them are 71% off (mark 50%), and 24 of 27 go the right way. This missed our marks. A search with twice the effort, from another seed, found a lower form, by over 0.02 J/m², in 0 of 40 bare films that keep their phase. The largest gain was 0.00 J/m², or 0% of their mean surface energy. The records give the forms so found, but a film with no such start may have missed as much. One-shot gaps are wider than self-consistent ones by 10% in TiO2, 32% in CeO2, and within 5% of them in our other compounds that had both."], "members": [{"member": "at -3% biaxial strain", "note": "A film that we count as having left this phase is 0.65 J/m² lower in r²SCAN+rVV10. Any faces with which it leaves its phase are passed over, so its faces needn't be those that it has at other thicknesses.", "r²SCAN+rVV10": 4.24, "one-shot HSE06": 5.52, "HSE06": 5.4}, {"member": "at -1.5% biaxial strain", "note": "A film that we count as having left this phase is 0.63 J/m² lower in r²SCAN+rVV10. Any faces with which it leaves its phase are passed over, so its faces needn't be those that it has at other thicknesses.", "r²SCAN+rVV10": 4.07, "one-shot HSE06": 5.34, "HSE06": 5.22}, {"member": "at its crystal's own lattice", "note": "It keeps its phase only while its symmetry is held.", "r²SCAN+rVV10": 3.91, "one-shot HSE06": 5.18, "HSE06": 5.05}, {"member": "at +1.5% biaxial strain", "note": "It keeps its phase only while its symmetry is held.", "r²SCAN+rVV10": 3.76, "one-shot HSE06": 5.03, "HSE06": 4.9}, {"member": "at +3% biaxial strain", "note": "It keeps its phase only while its symmetry is held.", "r²SCAN+rVV10": 3.64, "one-shot HSE06": 4.91, "HSE06": 4.77}, {"member": "with its lattice free", "note": "It isn't the lowest form, as even at the crystal's own lattice a film that we count as having left this phase lies 0.61 J/m² lower in r²SCAN+rVV10.", "r²SCAN+rVV10": 4.07, "one-shot HSE06": 5.34, "HSE06": 5.23}], "agreement": {"margin": 0.05, "all methods": {"on_each_member's_sign": {"agree": 6, "disagree": 0}, "on_each_pair's_order": {"agree": 14, "disagree": 0, "too_close_to_tell": 1}}, "one-shot HSE06 against r²SCAN+rVV10": {"on_each_member's_sign": {"agree": 6, "disagree": 0}, "on_each_pair's_order": {"agree": 14, "disagree": 0, "too_close_to_tell": 1}, "mean_difference": 1.27, "mean_absolute_difference_as_percent_of_the_mean_size": 32.2, "mean_absolute_difference_in_changes_between_members_as_percent_of_their_mean_size": 1.2}, "HSE06 against r²SCAN+rVV10": {"on_each_member's_sign": {"agree": 6, "disagree": 0}, "on_each_pair's_order": {"agree": 14, "disagree": 0, "too_close_to_tell": 1}, "mean_difference": 1.15, "mean_absolute_difference_as_percent_of_the_mean_size": 29.0, "mean_absolute_difference_in_changes_between_members_as_percent_of_their_mean_size": 5.4}}}, {"quantity": "the crystal's ionisation energy through the film's faces, as their mean, in eV", "methods_and_checks": ["Single points, in VASP unless another code is named, on r²SCAN+rVV10 structures that the learned potential PET-MAD searched, at 0 K with static nuclei. One-shot HSE06 is HSE06's energy and levels on r²SCAN+rVV10's orbitals, without self-consistency. The crystals' ionisation energies in HSE06, one-shot or self-consistent, against 9 from photoemission on oxides and GaN: 7% off on average (our mark is 10%), and 3 are too large in size; the changes between them are 71% off (mark 50%), and 24 of 27 go the right way. This missed our marks. A search with twice the effort, from another seed, found a lower form, by over 0.02 J/m², in 0 of 40 bare films that keep their phase. The largest gain was 0.00 J/m², or 0% of their mean surface energy. The records give the forms so found, but a film with no such start may have missed as much. One-shot gaps are wider than self-consistent ones by 10% in TiO2, 32% in CeO2, and within 5% of them in our other compounds that had both."], "members": [{"member": "at -3% biaxial strain", "note": "A film that we count as having left this phase is 0.65 J/m² lower in r²SCAN+rVV10. Any faces with which it leaves its phase are passed over, so its faces needn't be those that it has at other thicknesses.", "r²SCAN+rVV10": 8.43, "one-shot HSE06": 9.14, "HSE06": 9.19}, {"member": "at -1.5% biaxial strain", "note": "A film that we count as having left this phase is 0.63 J/m² lower in r²SCAN+rVV10. Any faces with which it leaves its phase are passed over, so its faces needn't be those that it has at other thicknesses.", "r²SCAN+rVV10": 8.38, "one-shot HSE06": 9.09, "HSE06": 9.13}, {"member": "at its crystal's own lattice", "note": "It keeps its phase only while its symmetry is held.", "r²SCAN+rVV10": 8.3, "one-shot HSE06": 9.01, "HSE06": 9.04}, {"member": "at +1.5% biaxial strain", "note": "It keeps its phase only while its symmetry is held.", "r²SCAN+rVV10": 8.15, "one-shot HSE06": 8.85, "HSE06": 8.85}, {"member": "at +3% biaxial strain", "note": "It keeps its phase only while its symmetry is held.", "r²SCAN+rVV10": 7.98, "one-shot HSE06": 8.68, "HSE06": 8.67}, {"member": "with its lattice free", "note": "It isn't the lowest form, as even at the crystal's own lattice a film that we count as having left this phase lies 0.61 J/m² lower in r²SCAN+rVV10.", "r²SCAN+rVV10": 8.4, "one-shot HSE06": 9.11, "HSE06": 9.15}], "agreement": {"margin": 0.05, "all methods": {"on_each_member's_sign": {"agree": 6, "disagree": 0}, "on_each_pair's_order": {"agree": 12, "disagree": 0, "too_close_to_tell": 3}}, "one-shot HSE06 against r²SCAN+rVV10": {"on_each_member's_sign": {"agree": 6, "disagree": 0}, "on_each_pair's_order": {"agree": 12, "disagree": 0, "too_close_to_tell": 3}, "mean_difference": 0.707, "mean_absolute_difference_as_percent_of_the_mean_size": 8.5, "mean_absolute_difference_in_changes_between_members_as_percent_of_their_mean_size": 2.6}, "HSE06 against r²SCAN+rVV10": {"on_each_member's_sign": {"agree": 6, "disagree": 0}, "on_each_pair's_order": {"agree": 12, "disagree": 0, "too_close_to_tell": 3}, "mean_difference": 0.732, "mean_absolute_difference_as_percent_of_the_mean_size": 8.8, "mean_absolute_difference_in_changes_between_members_as_percent_of_their_mean_size": 16.6}}}, {"quantity": "the mean surface stress, in N/m", "methods_and_checks": ["Single points, in VASP unless another code is named, on r²SCAN+rVV10 structures that the learned potential PET-MAD searched, at 0 K with static nuclei. One-shot HSE06 is HSE06's energy and levels on r²SCAN+rVV10's orbitals, without self-consistency. It hasn't been checked against measurements. A search with twice the effort, from another seed, found a lower form, by over 0.02 J/m², in 0 of 40 bare films that keep their phase. The largest gain was 0.00 J/m², or 0% of their mean surface energy. The records give the forms so found, but a film with no such start may have missed as much."], "members": [{"member": "at -3% biaxial strain", "note": "A film that we count as having left this phase is 0.65 J/m² lower in r²SCAN+rVV10. Any faces with which it leaves its phase are passed over, so its faces needn't be those that it has at other thicknesses.", "r²SCAN+rVV10": 6.35}, {"member": "at -1.5% biaxial strain", "note": "A film that we count as having left this phase is 0.63 J/m² lower in r²SCAN+rVV10. Any faces with which it leaves its phase are passed over, so its faces needn't be those that it has at other thicknesses.", "r²SCAN+rVV10": 5.85}, {"member": "at its crystal's own lattice", "note": "It keeps its phase only while its symmetry is held.", "r²SCAN+rVV10": 5.54}, {"member": "at +1.5% biaxial strain", "note": "It keeps its phase only while its symmetry is held.", "r²SCAN+rVV10": 5.32}, {"member": "at +3% biaxial strain", "note": "It keeps its phase only while its symmetry is held.", "r²SCAN+rVV10": 5.34}]}]}